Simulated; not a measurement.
{"formula": "NbNi2Al3", "space_group": "P4/mmm", "property": "relaxed structure and formation energy", "method": {"name": "r²SCAN", "program": "dft", "known_error": "On alloys and other crystals with few anions or none in our tests, it missed measured formation enthalpies by 0.05 eV per atom and volumes by 1.5% on average. Its competing phases and elements may have used any of our builds. Put on one zero, their energies agreed within 0.13 meV per atom in nine of ten, but about one magnetic run in fifty ended in another state."}, "notes": ["A learned potential took the relaxation's first steps, and DFT finished it. No distortion of lower symmetry was looked for, except any that an order of spins or orbitals brings, so the crystal may be unstable against one.", "The hull is built from a list of measured and predicted phases of these elements, in the same method. Most of those were relaxed by a learned potential and then loosely by DFT, which in a few left the potential's cell as it was.", "In our tests the cohesive energies of 22 transition metals missed by 0.4 eV per atom on average, and a compound carries its elements' errors in proportion.", "The states at the Fermi level are averaged over about 0.1 eV.", "A label such as Al1 counts that element's sites, in the structure's order.", "The formation energy is relative to bcc Nb, ferromagnetic fcc Ni and fcc Al.", "Our list of phases has no other structure of this formula, so none was compared."], "structure": {"cell": {"a": 2.863, "c": 9.756}, "sites": [["Nb", "1a", 0, 0, 0], ["Ni", "2g", 0, 0, 0.3518], ["Al", "1d", 0.5, 0.5, 0.5], ["Al", "2h", 0.5, 0.5, 0.2078]], "relaxed_in": "r²SCAN", "before_relaxation": {"source": "a calculated one from the Alexandria database", "space_group": "P4/mmm", "cell": {"a": 2.877, "c": 9.897}, "sites": [["Nb", "1a", 0, 0, 0], ["Ni", "2g", 0, 0, 0.3518], ["Al", "1d", 0.5, 0.5, 0.5], ["Al", "2h", 0.5, 0.5, 0.2066]]}}, "values": {"formation_energy_eV_per_atom": -0.585, "energy_above_hull_meV_per_atom": 42, "cohesive_energy_eV_per_atom": 5.0, "band_gap_eV": 0.0, "states_at_fermi_level_per_eV_per_atom": 0.37, "unenhanced_sommerfeld_coefficient_mJ_per_K2_per_mol_of_atoms": 0.88, "density_g_per_cm3": 6.05, "volume_Å3_per_atom": 13.33, "magnetic_order": "none", "dimensions_of_bonding": 3, "is_polar": false, "nearest_neighbours_Å": {"Ni–Al": 2.46, "Nb–Nb": 2.86}, "neighbours": {"Nb": "4 Nb at 2.86 Å and 8 Al at 2.86 Å [cuboctahedron]", "Ni": "8 Al (4 at 2.46 and 4 at 2.49 Å) and 5 Ni (4 at 2.86 and 1 at 2.89 Å)", "Al1": "8 Ni at 2.49 Å and 6 Al (2 at 2.85 and 4 at 2.86 Å)", "Al2": "4 Ni at 2.46 Å, 5 Al (1 at 2.85 and 4 at 2.86 Å) and 4 Nb at 2.86 Å"}, "shortest_distances_of_other_pairs_Å": {"Nb–Ni": 3.43}, "lowest_mixture_of_other_formulas": [{"formula": "NiAl", "space_group": "Pm-3m", "share_of_atoms": 0.5, "formation_energy_eV_per_atom": -0.676, "structure_is_from": "the Materials Project"}, {"formula": "Nb2NiAl3", "space_group": "P6_3/mmc", "share_of_atoms": 0.5, "formation_energy_eV_per_atom": -0.578, "structure_is_from": "OQMD"}], "energy_above_that_mixture_meV_per_atom": 42}, "notes_on_the_results": {"notes": ["The relaxed crystal is itself among the listed phases, one from Alexandria.", "No lower state came from starting with parallel or opposed spins."]}, "run_times": {"relaxation_and_ground_state": ["The learned potential PET-OMat, first guess at the structure, which DFT may not use (6 atoms): 7 s on 4 vCPUs (Intel Xeon).", "r²SCAN single point, 12 runs: from 4 s (6 atoms, 392 k-points, light settings) to 25 s (12 atoms, 216 k-points, spin-polarised, light settings) on 4 vCPUs (Intel Xeon), summing to 2.6 min.", "r²SCAN relaxation (6 atoms, 486 k-points, 5 steps): 8 s on 4 vCPUs (Intel Xeon).", "r²SCAN relaxation (6 atoms, 1,152 k-points, 4 steps): 11 s on 16 vCPUs (Intel Xeon).", "r²SCAN single point with band energies (6 atoms, 588 k-points, bands at 256 k-points): 8 s on 4 vCPUs (Intel Xeon).", "Together these used 15 vCPU-minutes."]}}